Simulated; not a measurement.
{"formula": "Ca2NiPdZn", "space_group": "Imm2", "property": "orbital make-up of the electronic states", "method": {"name": "r²SCAN, with Löwdin's projections of the states", "program": "our DFT code", "known_error": "In our tests on 61 crystals, our DFT code and VASP agreed within 0.05 eV on a centre and 1 point on a share nine times in ten, but another choice of orbitals often changes a share by 10 to 60% of itself, and typically moves a centre by 0.1 eV, or by 0.3 for an early metal's d and 0.7 for a metal's p."}, "notes": ["Our DFT code projects the states on free atoms' orbitals, made orthogonal by Löwdin's method, and our own script averages over energy, so counts and shares are approximate.", "A shell's centre is the mean energy of the middle 80% of its filled states, over all its element's atoms, and its marks are the means around their 10% and 90% points. Its count includes its share of the bonds, so a formally empty shell has one too.", "In our tests against measurement (in arXiv:1505.05245 and arXiv:2007.11150), r²SCAN put the d states of Zn and Cd 1.6 to 3.2 eV too high.", "Energies are from the Fermi level, and states are counted down to −12 eV, or −17 for Zn 3d. A shell may have gaps between its marks, so its centre is a mean and needn't be a level. Weight in a distant band can pull a mark far out, and the centre too.", "Densities of states are of both spins, and are converged to about 5%, except beside narrow peaks and in dips. Those at the Fermi level are averaged over about 0.1 eV, so beside a steep edge they take in its tail.", "The empty d shell of Ca is projected on for the shares, and not for the counts.", "The d shell of Ca is wide enough to take in part of the neighbours' states, so its weight at the Fermi level can be too high."], "caution": "Some of these results are doubtful; see the notes after them.", "structure": {"cell": {"a": 4.176, "b": 8.743, "c": 5.499}, "sites": [["Ca", "4d", 0, 0.3015, 0], ["Ni", "2a", 0, 0, 0.2478], ["Pd", "2a", 0, 0, 0.7339], ["Zn", "2b", 0, 0.5, 0.5161]], "relaxed_in": "r²SCAN", "starting_structure": "a calculated one from the Open Quantum Materials Database"}, "values": {"filled_shells": {"Ni 3d": {"electrons_per_atom": 9.1, "centre_eV": -1.4, "lower_mark_eV": -2.3, "upper_mark_eV": -0.9}, "Pd 4d": {"electrons_per_atom": 9.6, "centre_eV": -3.19, "lower_mark_eV": -3.9, "upper_mark_eV": -2.3}, "Zn 3d": {"electrons_per_atom": 10.0, "centre_eV": -7.27, "lower_mark_eV": -7.4, "upper_mark_eV": -7.2}}, "states_at_the_fermi_level_per_eV_per_atom": 0.45, "mean_states_per_eV_per_atom_in_ranges_from_the_fermi_level": {"−1.5 to 0 eV": 1.1, "−0.3 to 0 eV": 0.45, "0 to 0.3 eV": 0.44, "0 to 1.5 eV": 0.56}, "shares_at_the_fermi_level_percent": {"Ca 3d": 30, "Ni 3d": 17, "Pd 4d": 5, "the rest": 47}, "states_at_the_fermi_level_per_eV_per_atom_of_its_element": {"Ca 3d": 0.33, "Ni 3d": 0.39, "Pd 4d": 0.11, "Zn 3d": 0.01}}, "ground_state": {"method": "r²SCAN", "program": "our DFT code", "energy_above_hull_meV_per_atom": 6, "magnetic_order": "none"}, "notes_on_the_results": {"notes": ["Within 1.5 eV of the Fermi level the density of states, per eV and atom and averaged over about 0.1 eV, is highest (2.83) at −1.35 eV. It stays above half of that from −1.73 to −0.98 eV, which reaches beyond those 1.5 eV. Within 1.5 eV of the Fermi level it is lowest (0.40) at −0.45 eV.", "The rest of the states lies in shells that aren't named, such as most elements' outer s, or in no orbital, as between the atoms. At the Fermi level it is so large that the named shells are a poor description. Most metals' empty p shells aren't projected on, so their neighbours' counts and shares take in part of that weight."]}, "run_times": {"this_property": ["Our DFT code, r²SCAN single point with density of states, 2 runs (5 atoms, 10×10×10 k-mesh, 17×17×17 k-mesh for the density of states): 30 to 31 s each on 16 vCPUs (AMD EPYC).", "Of these, the runs added for the analysis of the shells (methods run: r²SCAN) used 8.0 vCPU-minutes.", "Of these, the runs added for the analysis of the Fermi level (methods run: r²SCAN) used 8.3 vCPU-minutes.", "A calculation may also rest on runs that weren't added for it."]}}